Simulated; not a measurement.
{"property": "formation energy and charge levels of a defect in a 2D semiconductor or insulator", "host": "monolayer SnSe₂ (1T)", "formula": "SnSe2", "defect": "Ge on a site of Sn beside a vacancy on a site of Se", "symbol": "Ge_Sn–v_Se", "series": ["Atoms on a site of Sn, beside a vacancy on a site of Se, in monolayer SnSe₂, with what is put in changing", "Monolayers with Ge on the site of a cation beside a vacancy on the site of an anion, with the host changing"], "method": "Plane-wave PAW DFT in our DFT code, on a free-standing monolayer that repeats only in its plane, with no symmetry and no vibrations. r²SCAN+rVV10 made 77 rough relaxations in a cell of 36 sites at one k-point, from different sites, remade bonds, random moves and net spins, and from the lowest neutral shapes among 120 relaxations in a learned potential. The search had no starts from the learned potential PET-MAD. In 3,051 other cases its starts gave a neutral form over 0.1 eV (4% of a typical gap) below the other first starts' in 1.0%, and such a form of another defect in 2.4%. That test covered only neutral states. r²SCAN+rVV10 relaxed the lowest few at each charge in the main cell of 108 sites at Γ, and HSE06, which has no dispersion here, relaxed the lowest few of those, and each charge's shape at the next. r²SCAN+rVV10 also tried HSE06's lowest. rev-vdW-DF2 relaxed only r²SCAN+rVV10's lowest, or failing that HSE06's. Each of these three functionals has its own lattice, which is held. Forces were brought under 0.025 eV/Å. The charges from −2 to +2 were tried. The screened hybrid is a single point on HSE06's structure. It is r²SCAN with a share of exact exchange that follows the sheet's calculated screening, from 10% at short range to 100% at long range. Spin–orbit coupling is only in the values that name it, which are single points with any moment along the normal. Each listed charge's lowest state in the main cell was tested by our DFT code's search for lower electronic states. A charged cell is corrected to a lone defect by our own form of the dielectric-slab correction (after Komsa and others, Phys. Rev. X 4, 031044), with r²SCAN+rVV10's static polarisabilities and the far atoms' potentials.", "lab_check_and_known_error": "This kind missed its lab check for levels, sites and ionisation energies, and passed it for the type of doping. The levels were measured by tunnelling in Mo and W dichalcogenides on substrates, while these sheets are free, and are themselves uncertain by 0.1 to 0.35 eV. With spin–orbit shifts added, HSE06's one-electron levels missed 21 measured depths by 0.30 eV on average (14% of the gap, against a mark of 10%), mostly by being shallower, and ordered 87% of clearly different pairs rightly. Its charge transition levels missed 12 by 0.29 eV (15%), the screened hybrid's by 0.27 (14%), and both ordered only 55% rightly. HSE06 had the measured type of doping in 24 of 26 cases, and the site, shape or spin in 10 of 14, some of them measured on thicker crystals, and two hosts' ionisation energies missed by 3% on average. Before doubtful measurements were set aside those were 25 of 29, 10 of 15 and, for three hosts, 6%. No formation energy was checked against a measurement. In r²SCAN+rVV10, and mostly in Mo and W dichalcogenides, a cell about twice as large moved formation energies and levels by 0.02 eV on average (under 1% of the mean energy or gap), though a shallow carrier's can move by 0.2. In that functional VASP repeated 49 formation energies to 0.02 eV on average (0.7% of their mean size), and 99 levels to under 0.01 eV (0.3% of the gap). In 59 cases from across this kind, a search with three times the starts found an HSE06 state that was over 0.1 eV lower (4% of a typical gap) at 10 of 195 charges, by up to 0.85 eV, though at none in a Mo or W dichalcogenide.", "definitions": "A defect counts as named while its guests stay near their sites and no other atom leaves its own by most of a bond. Other defects of the same atoms, such as swaps, weren't searched in full. Charge transition levels are thermodynamic, between the lowest shapes and spins found at each charge, and include the weakly screened energy of charging a sheet in vacuum. Of the band gaps, only the screened hybrid's and G₀W₀'s have that energy too, so a level just beyond another method's edge (a negative depth) can be inside a free sheet's gap. The screened hybrid's depths can be a few tenths of an eV too large, as its gap is mostly wider than G₀W₀'s and lacks spin–orbit coupling. A substrate or a dielectric would narrow the gap, and make donors and acceptors shallower. A carrier spreads over the cell if its mean weight on the outer half of the atoms is over 60% of that on all. A charge that is only such a carrier isn't counted, and a method that doesn't hold a charge has no value for its levels. A defect that is positive at mid-gap acts as a donor, and one that is negative as an acceptor, while a neutral one may still be a deep trap. There two charges are given where a level lies within 0.1 eV, and a neutral defect's spread carrier counts as given up. The screening length is 2π times the in-plane polarisability. One-electron levels are Kohn–Sham eigenvalues above that method's valence band, aligned by the far atoms with no charge correction. They're among the ten bands on either side of the last filled one, less those that spread over the cell. Without spin or spin–orbit coupling each holds two electrons. HSE06's solid reservoirs have r²SCAN+rVV10's cells, which are scaled to its own minimum unless they hold layers, chains or molecules. In a limit that is rich in one of the host's elements, the monolayer sets the other's, and no further compound is considered. A method in which the monolayer is unstable against its elements has no such limits. Heights count from the bent sheet, and nearest atoms are in Å from the defect's middle, with z along the normal. Moments are Hirshfeld's. A small v is a vacancy.", "notes": ["In the screened hybrid the charge -1 is stable over less than 0.15 eV, which is within the method's error."], "host_values": {"lattice_constants_Å": {"HSE06": [3.823], "r²SCAN+rVV10": [3.815], "rev-vdW-DF2": [3.848]}, "bonds_in_HSE06_Å": {"Sn–Se": [2.7]}, "band_gap_eV": {"HSE06": 1.52, "screened hybrid": 2.36, "r²SCAN+rVV10": 1.1, "rev-vdW-DF2": 0.71, "r²SCAN+rVV10 with spin–orbit coupling": 1.08, "G₀W₀ from r²SCAN, on HSE06's structure": 2.19}, "valence_band_from_the_vacuum_eV": {"HSE06": -6.58, "screened hybrid": -7.05, "r²SCAN+rVV10": -6.34, "rev-vdW-DF2": -6.17, "r²SCAN+rVV10 with spin–orbit coupling": -6.29}, "static_screening_length_in_r²SCAN+rVV10_Å": 57.8, "carriers_trapped_by_the_perfect_sheet": {"about": "In the same cells and methods, the sheet with no defect was searched for a pair of holes or of electrons that traps itself, from joined atoms and broken bonds, and in HSE06 for a single carrier, from a few distortions. A positive depth means that they are lower trapped than in the band, and a negative one that the state is metastable. No barrier to trapping was calculated, and none of this was checked against a measurement.", "states": [{"carriers": "two holes", "structure_in_HSE06": "Of the host's atoms, these have drawn together: Se–Se from 3.82 to 2.39 Å. Of the host's atoms, these have drawn apart: Se–Sn from 2.70 to 3.85 Å (×2). The sheet bends by 0.2 Å across the cell.", "transition": "(+2/0)", "above_the_valence_band_eV": {"HSE06": -0.08, "screened hybrid": 0.24, "r²SCAN+rVV10": -0.44}}]}, "formation_energy_eV_per_formula_unit": {"HSE06": -1.22, "r²SCAN+rVV10": -1.11, "rev-vdW-DF2": -0.81}}, "formation_energy_when_neutral_eV": {"from diamond-structure Ge, α-Sn and solid Se (P3_121)": {"HSE06": 1.82, "r²SCAN+rVV10": 2.1, "rev-vdW-DF2": 1.39}, "on the two limits": "They are lower bounds, since a guest's own compounds with the host's elements may form first, which can raise them by several eV.", "Sn-rich, with Ge from diamond-structure Ge": {"HSE06": 1.22, "r²SCAN+rVV10": 1.54, "rev-vdW-DF2": 0.98}, "Se-rich, with Ge from diamond-structure Ge": {"HSE06": 0.61, "r²SCAN+rVV10": 0.98, "rev-vdW-DF2": 0.58}}, "energy_to_part_it_into_its_two_neutral_defects_eV": {"HSE06": 0.49, "r²SCAN+rVV10": 0.45, "rev-vdW-DF2": 0.39}, "charge_with_the_Fermi_level_at_mid_gap": {"HSE06": "+1 or 0", "screened hybrid": "+1 or 0", "r²SCAN+rVV10": "+1 or 0", "rev-vdW-DF2": "+1 or 0"}, "charges_stable_within_the_gap": {"HSE06": [2, 1, 0], "screened hybrid": [2, 1, 0, -1]}, "charge_transition_levels": [{"transition": "(+2/+1)", "caution": "Some of these results are doubtful; see the notes after them.", "from_the_vacuum_eV": {"HSE06": -6.12, "screened hybrid": -6.23, "r²SCAN+rVV10": -6.23, "rev-vdW-DF2": -6.37, "r²SCAN+rVV10 with spin–orbit coupling": -6.22}, "above_the_valence_band_eV": {"HSE06": 0.46, "screened hybrid": 0.82, "r²SCAN+rVV10": 0.11, "rev-vdW-DF2": -0.19, "r²SCAN+rVV10 with spin–orbit coupling": 0.08}, "below_the_conduction_band_eV": {"HSE06": 1.07, "screened hybrid": 1.54, "r²SCAN+rVV10": 1.0, "rev-vdW-DF2": 0.91, "r²SCAN+rVV10 with spin–orbit coupling": 1.0}, "notes_on_the_results": {"caution": ["In rev-vdW-DF2 a carrier spreads over the cell, unlike in HSE06."]}}, {"transition": "(+1/0)", "caution": "Some of these results are doubtful; see the notes after them.", "from_the_vacuum_eV": {"HSE06": -5.79, "screened hybrid": -5.81, "r²SCAN+rVV10": -5.77, "rev-vdW-DF2": -5.9, "r²SCAN+rVV10 with spin–orbit coupling": -5.76}, "above_the_valence_band_eV": {"HSE06": 0.79, "screened hybrid": 1.24, "r²SCAN+rVV10": 0.57, "rev-vdW-DF2": 0.27, "r²SCAN+rVV10 with spin–orbit coupling": 0.54}, "below_the_conduction_band_eV": {"HSE06": 0.73, "screened hybrid": 1.13, "r²SCAN+rVV10": 0.53, "rev-vdW-DF2": 0.44, "r²SCAN+rVV10 with spin–orbit coupling": 0.54}, "notes_on_the_results": {"caution": ["In rev-vdW-DF2 a carrier spreads over the cell, unlike in HSE06."]}}, {"transition": "(0/-1)", "caution": "Some of these results are doubtful; see the notes after them.", "from_the_vacuum_eV": {"HSE06": -4.72, "screened hybrid": -4.77}, "above_the_valence_band_eV": {"HSE06": 1.86, "screened hybrid": 2.27}, "below_the_conduction_band_eV": {"HSE06": -0.34, "screened hybrid": 0.09}, "notes_on_the_results": {"caution": ["At the charge -1 the carrier is lower when spread over the cell in HSE06, where a higher state that holds it is counted."]}}, {"transition": "(-1/-2)", "caution": "Some of these results are doubtful; see the notes after them.", "from_the_vacuum_eV": {"HSE06": -4.49, "screened hybrid": -4.51}, "above_the_valence_band_eV": {"HSE06": 2.09, "screened hybrid": 2.54}, "below_the_conduction_band_eV": {"HSE06": -0.56, "screened hybrid": -0.18}, "notes_on_the_results": {"caution": ["At the charge -1 the carrier is lower when spread over the cell in HSE06, where a higher state that holds it is counted."]}}], "agreement_of_the_methods": "HSE06, r²SCAN+rVV10 and rev-vdW-DF2 agree on the sign of the formation energy from the elements, and span 0.71 eV, or 34% of the largest. HSE06, screened hybrid, r²SCAN+rVV10 and rev-vdW-DF2 agree on its charge at mid-gap, though a level lies close to there. From the vacuum, the 4 functionals' (+2/+1) levels span 0.25 eV, or 16% of HSE06's gap. From the vacuum, the 4 functionals' (+1/0) levels span 0.13 eV, or 9% of HSE06's gap. From the vacuum, the 2 functionals' (0/-1) levels span 0.05 eV, or 3% of HSE06's gap. From the vacuum, the 2 functionals' (-1/-2) levels span 0.02 eV, or 1% of HSE06's gap.", "states": [{"charge": 2, "method": "HSE06", "net_spin_μB": 0, "structure": "One Ge lies 0.17 Å along the normal and 0.34 Å sideways from a site of Sn, with 5 Se at 2.38, 2.51 (×2) and 2.56 (×2) Å. A site of Se is empty, and around it Sn–Sn is 4.24 Å, against 3.82 Å in the perfect sheet. The two sites are 2.71 Å apart.", "Bader_charges_e": ["Ge +1.09"], "one_electron_levels_in_the_gap_eV": {"HSE06": [], "r²SCAN+rVV10 with spin–orbit coupling": ["0.94 (×2): empty"]}, "charge_correction_eV": 2.18, "nearest_atoms": ["Ge 0.00 -1.27 -0.23", "Se 0.00 -3.15 -1.69", "Se 1.74 -1.97 1.44", "Se -1.74 -1.97 1.44", "Se -1.74 0.13 -1.47", "Se 1.74 0.13 -1.47", "Sn -2.12 2.49 -0.26", "Sn 2.12 2.49 -0.26", "Sn 1.93 -4.30 -0.04", "Sn -1.93 -4.30 -0.04", "Se -1.90 4.49 1.47", "Se 1.90 4.49 1.47", "Se -3.74 1.30 1.48", "Se 3.74 1.30 1.48", "Se 0.00 3.43 -1.58", "Sn 3.81 -0.95 -0.01", "Sn -3.81 -0.95 -0.01"], "next_states_found": [{"higher_by_eV": {"HSE06": 0.05}, "net_spin_μB": 0, "structure": "One Ge lies 0.71 Å along the normal and 0.40 Å sideways from a site of Sn, with 4 Se at 2.36 and 2.39 (×3) Å. From it, that site's other neighbours are 1 Se at 3.62 Å. A site of Se is empty, and around it Sn–Sn is 4.26 Å, against 3.82 Å in the perfect sheet. The two sites are 2.71 Å apart. The sheet bends by 0.3 Å across the cell."}]}, {"charge": 1, "method": "HSE06", "net_spin_μB": 1, "structure": "One Ge lies 0.25 Å sideways from a site of Sn, with 5 Se at 2.45, 2.60 (×2) and 2.73 (×2) Å. A site of Se is empty, and around it Sn–Sn is 4.29 Å, against 3.82 Å in the perfect sheet. The two sites are 2.71 Å apart. The sheet bends by 0.2 Å across the cell.", "largest_moments_μB": ["Ge 0.22", "Se 0.14", "Se 0.14", "Se 0.14", "Se 0.14"], "Bader_charges_e": ["Ge +0.89"], "one_electron_levels_in_the_gap_eV": {"HSE06": ["0.76: up, filled, 71% on Se, 21% on Ge, 9% on Sn", "1.41: down, empty, 68% on Se, 24% on Sn, 8% on Ge"], "r²SCAN+rVV10 with spin–orbit coupling": ["0.68: filled", "0.96: empty"]}, "charge_correction_eV": 0.55, "nearest_atoms": ["Ge 0.00 -1.23 0.04", "Se 0.00 -3.14 -1.49", "Se -1.83 0.10 -1.49", "Se 1.83 0.11 -1.49", "Se 1.89 -2.08 1.61", "Se -1.89 -2.09 1.61", "Sn -2.14 2.42 -0.35", "Sn 2.14 2.42 -0.35", "Sn 1.93 -4.31 0.07", "Sn -1.93 -4.31 0.07", "Se -1.89 4.43 1.39", "Se 1.89 4.43 1.38", "Se 3.76 1.31 1.48", "Se -3.76 1.30 1.48", "Sn 3.79 -0.99 0.03", "Sn -3.79 -0.99 0.03", "Se 0.00 3.38 -1.66"], "next_states_found": [{"higher_by_eV": {"HSE06": 0.1}, "net_spin_μB": 1, "structure": "One Ge lies 0.15 Å along the normal and 0.33 Å sideways from a site of Sn, with 5 Se at 2.39, 2.51 (×2) and 2.58 (×2) Å. A site of Se is empty, and around it Sn–Sn is 4.24 Å, against 3.82 Å in the perfect sheet. The two sites are 2.71 Å apart."}, {"higher_by_eV": {"HSE06": 0.11}, "net_spin_μB": 1, "structure": "One Ge lies 0.77 Å along the normal and 0.43 Å sideways from a site of Sn, with 4 Se at 2.37 (×2) and 2.40 (×2) Å. From it, that site's other neighbours are 1 Se at 3.64 Å. A site of Se is empty, and around it Sn–Sn is 4.07 Å, against 3.82 Å in the perfect sheet. The two sites are 2.70 Å apart. The sheet bends by 0.2 Å across the cell."}]}, {"charge": 0, "method": "HSE06", "net_spin_μB": 0, "structure": "One Ge lies 0.33 Å along the normal and 0.07 Å sideways from a site of Sn, with 3 Se at 2.54 and 2.71 (×2) Å. From it, that site's other neighbours are 2 Se at 2.96 Å. A site of Se is empty, and around it Sn–Sn is 4.32 Å, against 3.82 Å in the perfect sheet. The two sites are 2.71 Å apart. The sheet bends by 0.3 Å across the cell.", "Bader_charges_e": ["Ge +0.76"], "one_electron_levels_in_the_gap_eV": {"HSE06": ["0.59: filled, 73% on Se, 20% on Ge, 7% on Sn"], "r²SCAN+rVV10 with spin–orbit coupling": ["0.57 (×2): filled"]}, "nearest_atoms": ["Ge 0.00 -1.14 0.35", "Se 0.00 -3.10 -1.27", "Se 2.05 -2.22 1.75", "Se -2.05 -2.22 1.75", "Se -1.94 0.00 -1.56", "Se 1.94 0.00 -1.57", "Sn -2.16 2.30 -0.45", "Sn 2.16 2.30 -0.45", "Se -1.88 4.30 1.30", "Se 1.88 4.30 1.30", "Sn 1.91 -4.35 0.18", "Sn -1.91 -4.35 0.18", "Sn 3.77 -1.08 0.05", "Sn -3.77 -1.08 0.05", "Se 3.77 1.24 1.46", "Se -3.77 1.24 1.46", "Se 0.00 3.27 -1.76"], "next_states_found": [{"higher_by_eV": {"HSE06": 0.1}, "net_spin_μB": 0, "structure": "One Ge lies 0.84 Å along the normal and 0.46 Å sideways from a site of Sn, with 4 Se at 2.34, 2.38 and 2.41 (×2) Å. From it, that site's other neighbours are 1 Se at 3.68 Å. A site of Se is empty, and around it Sn–Sn is 3.88 Å, against 3.82 Å in the perfect sheet. The two sites are 2.70 Å apart. Of the host's atoms, these have drawn apart: Se–Sn from 2.70 to 3.18 Å."}, {"higher_by_eV": {"HSE06": 0.38}, "net_spin_μB": 2, "structure": "One Ge lies 0.25 Å sideways from a site of Sn, with 5 Se at 2.45, 2.61 (×2) and 2.72 (×2) Å. A site of Se is empty, and around it Sn–Sn is 4.27 Å, against 3.82 Å in the perfect sheet. The two sites are 2.71 Å apart."}]}, {"charge": -1, "method": "HSE06", "net_spin_μB": 1, "structure": "One Ge lies 0.87 Å along the normal and 0.44 Å sideways from a site of Sn, with 4 Se at 2.35, 2.38 (×2) and 2.41 Å. From it, that site's other neighbours are 1 Se at 3.68 Å. A site of Se is empty, and around it Sn–Sn is 3.63 Å, against 3.82 Å in the perfect sheet. The two sites are 2.71 Å apart. Of the host's atoms, these have drawn apart: Se–Sn from 2.70 to 3.18 Å. The sheet bends by 0.2 Å across the cell.", "largest_moments_μB": ["Sn 0.22", "Se 0.16", "Se 0.13", "Se 0.11", "Se 0.09"], "Bader_charges_e": ["Ge +1.08"], "one_electron_levels_in_the_gap_eV": {"HSE06": ["0.10: up, filled, 92% on Se, 8% on Sn", "0.61: up, filled, 71% on Se, 28% on Sn", "1.08: up, filled, 67% on Se, 32% on Sn", "0.11: down, filled, 92% on Se, 8% on Sn", "0.65: down, filled, 71% on Se, 28% on Sn"]}, "charge_correction_eV": 0.53, "nearest_atoms": ["Ge -0.19 -1.22 -0.98", "Se -1.33 -1.81 1.06", "Se -1.88 -0.02 -2.09", "Se 1.84 -0.07 -1.45", "Se 0.24 -3.39 -1.85", "Sn -1.57 2.28 0.08", "Sn 2.05 2.46 -0.11", "Se 2.15 -2.24 1.68", "Sn -3.64 -0.93 -0.24", "Sn -1.71 -4.33 -0.19", "Sn 3.92 -1.06 0.21", "Se 3.93 1.21 1.61", "Sn 2.16 -4.28 0.09", "Se 2.09 4.62 1.59", "Se -1.70 4.64 1.61", "Se -3.79 1.06 1.52", "Se -3.65 -3.23 -1.69", "Se 0.26 3.65 -1.74"]}, {"charge": -2, "method": "HSE06", "net_spin_μB": 0, "structure": "One Ge lies 0.90 Å along the normal and 0.40 Å sideways from a site of Sn, with 4 Se at 2.36 (×2), 2.38 and 2.42 Å. From it, that site's other neighbours are 1 Se at 3.70 Å. A site of Se is empty, and around it Sn–Sn is 3.41 Å, against 3.82 Å in the perfect sheet. The two sites are 2.71 Å apart. Of the host's atoms, these have drawn apart: Se–Sn from 2.70 to 3.18 Å. The sheet bends by 0.3 Å across the cell.", "Bader_charges_e": ["Ge +1.08"], "one_electron_levels_in_the_gap_eV": {"HSE06": ["0.12: filled, 92% on Se, 8% on Sn", "0.19: filled, 91% on Se, 8% on Sn", "0.70: filled, 72% on Se, 27% on Sn", "0.92: filled, 68% on Se, 31% on Sn"], "r²SCAN+rVV10 with spin–orbit coupling": ["0.09 (×2): filled", "0.14 (×2): filled", "0.62 (×2): filled", "0.82 (×2): filled"]}, "charge_correction_eV": 2.16, "nearest_atoms": ["Ge -0.16 -1.23 -1.00", "Se -1.36 -1.81 1.02", "Se 1.86 -0.09 -1.42", "Se -1.85 -0.07 -2.16", "Sn 1.82 2.37 0.32", "Se 0.23 -3.42 -1.85", "Sn -1.56 2.35 -0.11", "Se 2.11 -2.26 1.73", "Sn -1.73 -4.32 -0.21", "Sn -3.64 -0.92 -0.31", "Sn 3.87 -1.03 0.28", "Sn 2.14 -4.28 0.11", "Se -1.75 4.62 1.57", "Se 4.05 1.09 1.85", "Se -3.81 1.06 1.43", "Se 2.03 4.83 1.77", "Se -3.67 -3.23 -1.73", "Se 0.27 3.72 -1.72"], "next_states_found": [{"higher_by_eV": {"HSE06": 0.06}, "net_spin_μB": 0, "structure": "One Ge lies 0.17 Å sideways from a site of Sn, with 3 Se at 2.56, 2.63 and 2.78 Å. From it, that site's other neighbours are 2 Se at 2.90 and 3.02 Å. A site of Se is empty, and around it Sn–Sn is 3.97 Å, against 3.82 Å in the perfect sheet. The two sites are 2.71 Å apart. The sheet bends by 0.2 Å across the cell."}]}], "lowest_neutral_shapes_of_the_search": [{"method": "r²SCAN+rVV10, roughly, in the small cell", "above_the_lowest_eV": 0.0, "net_spin_μB": 0, "structure": "One Ge lies 0.35 Å along the normal from a site of Sn, with 3 Se at 2.57, 2.72 and 2.74 Å. From it, that site's other neighbours are 2 Se at 2.92 Å. A site of Se is empty, and around it Sn–Sn is 4.26 Å, against 3.82 Å in the perfect sheet. The two sites are 2.71 Å apart. The sheet bends by 0.2 Å across the cell."}, {"method": "r²SCAN+rVV10, roughly, in the small cell", "above_the_lowest_eV": 0.22, "net_spin_μB": 0, "structure": "One Ge lies 0.83 Å along the normal and 0.46 Å sideways from a site of Sn, with 4 Se at 2.34, 2.39 and 2.42 (×2) Å. From it, that site's other neighbours are 1 Se at 3.65 Å. A site of Se is empty, and around it Sn–Sn is 3.78 Å, against 3.82 Å in the perfect sheet. The two sites are 2.71 Å apart. The sheet bends by 0.1 Å across the cell."}, {"method": "r²SCAN+rVV10, roughly, in the small cell", "above_the_lowest_eV": 0.26, "net_spin_μB": 0, "structure": "One Ge lies 0.33 Å along the normal and 0.34 Å sideways from a site of Sn, with 5 Se at 2.40, 2.44, 2.55, 2.58 and 2.60 Å. A site of Se is empty, and around it Sn–Sn is 3.84 Å, against 3.82 Å in the perfect sheet. The two sites are 2.71 Å apart. The sheet bends by 0.2 Å across the cell."}], "run_times": ["r²SCAN+rVV10 single point in our DFT code (36 atoms): 18 s on 4 vCPUs (AMD EPYC).", "r²SCAN+rVV10 rough relaxations of the search, up to eight in turn, in our DFT code, 16 runs (35 atoms): 63 to 725 s each on 4 vCPUs (AMD EPYC 9755).", "relaxations with a learned potential, and not DFT (35 atoms): 5 s on one shared H100.", "r²SCAN+rVV10 single point in our DFT code, 6 runs (107 to 108 atoms): 45 to 194 s each on 16 vCPUs (AMD EPYC, AMD EPYC 9755).", "r²SCAN+rVV10 relaxation in our DFT code, 13 runs (107 atoms): 185 to 1,103 s each on 16 vCPUs (AMD EPYC 9755, Intel Xeon 6975P-C).", "HSE06 single point in our DFT code (108 atoms): 14 s on one H200.", "HSE06 relaxation in our DFT code, 17 runs (107 atoms): 14 to 34 s each on one H100.", "HSE06 search for a lower electronic state in our DFT code, 7 runs (107 atoms): 41 to 51 s each on one H100.", "r²SCAN+rVV10 search for a lower electronic state in our DFT code, 5 runs (107 atoms): 314 to 354 s each on 16 vCPUs (AMD EPYC 9755, Intel Xeon 6975P-C).", "screened hybrid single point in our DFT code (108 atoms): 36 s on one H200.", "screened hybrid single point with a search for a lower electronic state in our DFT code, 5 runs (107 atoms): 52 to 132 s each on one H100.", "rev-vdW-DF2 single point in our DFT code (108 atoms): 47 s on 16 vCPUs (AMD EPYC).", "rev-vdW-DF2 relaxation with a search for a lower electronic state in our DFT code, 5 runs (107 atoms): 95 to 783 s each on 16 vCPUs (AMD EPYC 9755).", "r²SCAN+rVV10 spin–orbit single point in our DFT code (108 atoms): 14 s on one H200.", "r²SCAN+rVV10 spin–orbit single point with a search for a lower electronic state in our DFT code, 4 runs (107 atoms): 13 to 41 s each on one H100."]}